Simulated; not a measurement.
{"formula": "BiIrSe", "space_group": "P2_13", "property": "Seebeck coefficient against doping and temperature", "of": {"carriers": "electrons"}, "method": {"name": "Boltzmann equation at a constant relaxation time, on r²SCAN's bands with spin–orbit coupling", "program": "The DFT code and BoltzTraP2 26.3.1", "known_error": "In our tests on 18 doped crystals with gaps under 1 eV in r²SCAN, it missed 76 measured coefficients by 24 μV/K in the median, and nine in ten by under 100."}, "notes": ["BoltzTraP2 interpolated the bands from 259 k-points that symmetry leaves distinct, and misses further points near the edges by about 2 meV.", "Each mass is that of one parabolic band with as many electrons and the same conductivity or Seebeck coefficient. Those are of the electrons alone, and count the undoped crystal's own among them.", "While one sign of carrier conducts, the coefficient depends on how the relaxation time changes with energy, and not on its length. The second set of values has scattering in proportion to the density of states, which in doped crystals missed measurements by more, nearly always falling short, and sometimes had the wrong sign.", "Doping only moves the Fermi level in the static crystal's bands, which is crude at 10²¹ per cm³. Phonon drag and polarons are left out, and whether the crystal can be so doped or so heated isn't calculated.", "The remaining notes are on the crystal's structure and ground state.", "Without spin–orbit coupling, the gap in r²SCAN of a compound of Pb, Bi or Po can be far wider than the real one, as it is in PbTe and Bi₂Te₃.", "With spin–orbit coupling a gap in r²SCAN is usually too narrow, so it needn't be nearer the real one than the gap without."], "caution": "Some of these results are doubtful; see the notes after them.", "structure": {"cell": {"a": 6.345}, "sites": [["Bi", "4a", 0.3703, 0.3703, 0.3703], ["Ir", "4a", 0.0132, 0.0132, 0.0132], ["Se", "4a", 0.6208, 0.6208, 0.6208]], "relaxed_in": "r²SCAN", "starting_structure": "a calculated one from the Materials Project"}, "values": {"net_doping_per_cm3": [1e+18, 1e+19, 1e+20, 1e+21], "seebeck_coefficient_microvolt_per_K": {"300 K": [-511, -316, -144, -61], "600 K": [-551, -430, -244, -114], "900 K": [-75, -362, -315, -156]}, "seebeck_coefficient_with_scattering_by_density_of_states_microvolt_per_K": {"300 K": [-445, -251, -93, 34], "600 K": [-487, -343, -156, -9], "900 K": [-85, -295, -212, -54]}, "conductivity_over_relaxation_time_1e18_per_ohm_m_s": {"300 K": [0.059, 0.59, 6.2, 43], "600 K": [0.06, 0.54, 5.2, 38], "900 K": [0.37, 0.57, 4.2, 34]}, "undoped_seebeck_coefficient_microvolt_per_K": {"300 K": 98, "600 K": 6, "900 K": -20}, "undoped_seebeck_coefficient_with_scattering_by_density_of_states_microvolt_per_K": {"300 K": -122, "600 K": -83, "900 K": -41}, "undoped_conductivity_over_relaxation_time_1e18_per_ohm_m_s": {"300 K": 1.8e-05, "600 K": 0.026, "900 K": 0.37}, "undoped_carriers_of_each_sign_per_cm3": {"300 K": 140000000000000.0, "600 K": 2.3e+17, "900 K": 4.3e+18}, "fermi_level_above_the_conduction_band_bottom_eV": {"300 K": [-0.08, -0.02, 0.06, 0.22], "600 K": [-0.23, -0.11, 0.02, 0.2], "900 K": [-0.3, -0.23, -0.06, 0.16]}, "conductivity_mass_in_electron_masses": {"300 K": [0.48, 0.47, 0.46, 0.66], "600 K": [0.52, 0.52, 0.54, 0.74], "900 K": [0.65, 0.65, 0.67, 0.83]}, "seebeck_mass_in_electron_masses": {"300 K": [1.1, 1.2, 1.2, 2.1], "600 K": [1.4, 1.4, 1.5, 2.1], "900 K": [1.8, 1.8, 1.8, 2.2]}, "highest_power_factor_over_relaxation_time_1e10_W_per_m_K2_s": {"300 K": 16, "600 K": 50, "900 K": 83}, "doping_at_that_power_factor_per_cm3": {"300 K": 1e+21, "600 K": 1e+21, "900 K": 1e+21}, "seebeck_coefficient_at_that_power_factor_microvolt_per_K": {"300 K": -61, "600 K": -114, "900 K": -156}, "with_a_coefficient_of_at_least_100_microvolt_per_K": {"highest_power_factor_over_relaxation_time_1e10_W_per_m_K2_s": {"300 K": 13}, "doping_at_that_power_factor_per_cm3": {"300 K": 2e+20}, "seebeck_coefficient_at_that_power_factor_microvolt_per_K": {"300 K": -100}}, "gap_of_these_bands_eV": 0.64}, "ground_state": {"method": "r²SCAN", "program": "dft", "energy_above_hull_meV_per_atom": 0, "magnetic_order": "none"}, "notes_on_the_results": {"notes": ["The undoped crystal's own electrons and holes change the coefficient by 10 μV/K or more up to 10¹⁸ per cm³ at 600 K and up to 10¹⁹ at 900 K, and the second set's often at heavier doping and lower temperature too. Those values hang on the gap, and on giving electrons and holes the same relaxation time. r²SCAN usually makes a gap too narrow. HSE06 gives these bands a gap of 1.00 eV.", "The bands have a gap of 0.64 eV, against a gap of 0.80 eV without spin–orbit coupling.", "Within 0.3 eV of their bottom, the conduction bands have minima at a point near k = (0.47, 0.47, 0.47) (one valley), at R (one valley, shared by 3 bands of one spin, 0.02 eV higher), at R (one valley, 0.15 eV higher), at a point near k = (0.17, 0.12, 0) (one valley, with one spin, 0.20 eV higher) and further off at other points. Here k is in the reciprocal axes of the conventional cell. Valleys with a barrier of under 15 meV between them count as one. Where the coupling parts the spins, a valley that is named for a point may lie beside it.", "The undoped values hang on the gap, and the coefficient above all on the assumption that electrons and holes have the same relaxation time. At 300 and 600 K the two sets disagree even in its sign, so the bands alone don't settle it. At 300 K they hold only for a perfect crystal, since a real one's defects can outnumber so few carriers. At 300 K the coefficient can be tens of μV/K off, since the sums count no state over 18 kT from the Fermi level.", "The highest power factor is sought among the dopings of 10¹⁷ to 10²¹ per cm³ that give the coefficient the carriers' own sign, and leave the Fermi level within 0.5 eV of the gap. At 300, 600 and 900 K it is still rising at one of those limits. At 300 K its coefficient is under 100 μV/K in size, so the carriers' own conduction of heat would leave a poor thermoelectric."]}, "run_times": {"this_property": ["r²SCAN+SOC single point with band energies, 4 runs (12 atoms, 5×5×5 k-mesh): from 15 s (bands at 2 k-points) to 2.0 min (bands at 132 k-points) on 16 vCPUs (AMD EPYC), summing to 4.7 min.", "BoltzTraP2, band interpolation and Boltzmann transport (12 atoms, 20 bands, 259 irreducible k-points): 16 s on 4 vCPUs (AMD EPYC).", "BoltzTraP2, band interpolation and search for valleys (12 atoms, 20 bands, 259 irreducible k-points): 8 s on 4 vCPUs (AMD EPYC).", "Together these used 77 vCPU-minutes."]}}